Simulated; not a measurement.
{"formula": "NiTa2O6", "space_group": "P4_2/mnm", "property": "the gap and the moments in HISS, a hybrid with two range separations", "method": {"name": "a middle-range hybrid, starting from the crystal as relaxed in r²SCAN+U (U = 2.4 eV on Ni)", "program": "dft", "run_in": "HISS", "in_general": "HISS has exact exchange only at middle range (Lucero et al., 2012). Spin–orbit coupling and zero-point motion are left out. Allowing for those, in our tests it usually beat HSE06 in main-group semiconductors above 1.5 eV (tetrahedral ones mostly within 0.3), copper and silver halides, and wide-gap ionic crystals, though there it stays too narrow. Narrower gaps were too wide, and transition-metal oxides' by up to 3 eV. The DFT code gives the levels and the moments, and our own scripts find the band edges among them.", "caveats": ["The authors of HISS fitted its three parameters partly to the band gaps of a small set of solids, and this crystal may have been among them."]}, "notes": ["The DFT code calculated the crystal as relaxed in r²SCAN+U, with no atom moved and in its magnetic order, in HISS, which has exact exchange only at middle range, on PBE: at most 36%, where two electrons are 0.8 Å apart, and none where they meet or are far apart."], "values": {"band_gap_by_HISS_in_eV": 5.23, "excess_of_the_least_direct_gap_over_the_band_gap_by_HISS_in_eV": 0.06}, "structure": {"cell": {"a": 4.73, "c": 9.114}, "sites": [["Ni", "2a", 0, 0, 0], ["Ta", "4e", 0, 0, 0.3314], ["O", "4f", 0.31, 0.31, 0], ["O", "8j", 0.2971, 0.2971, 0.3255]], "relaxed_in": "r²SCAN+U (U = 2.4 eV on Ni)", "starting_structure": "a measured one from the Crystallography Open Database"}, "notes_on_the_results": {"notes": ["Band gap (HISS): 5.23 eV, indirect. The least direct gap is 5.29 eV. That is in the zone of the magnetic cell, which is twice as large as the crystal's primitive cell and folds its bands. r²SCAN+U's own gap is 3.37 eV, and its least direct gap is 3.47 eV.", "Moments in HISS: Ni 1.75 (1.71 before) μB, with a net moment of 0.00 μB per formula unit."]}, "run_times": {"this_calculation": ["HISS single point with band energies (36 atoms, 12 k-points, bands at 6 k-points, spin-polarised): 10 min on 16 vCPUs (Intel Xeon)."]}}